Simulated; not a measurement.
{"formula": "Cs2NaTlBr6", "space_group": "Fm-3m", "property": "band gap", "method": {"name": "HSE06, without phonons or spin–orbit coupling, but for the values that name the coupling", "program": "dft", "known_error": "In our tests on 150 semiconductors to which it gave 1 to 4 eV, HSE06 missed the measured gap by 0.3 eV on average, and was up to about 1 eV too narrow in ionic ones."}, "notes": ["The change that spin–orbit coupling makes to the gap is from HSE06 made self-consistent with it.", "In our tests on 16 gaps under 4 eV, HSE06 with the coupling was 0.2 eV narrower than measured on average, and it can be 1 eV narrower in an ionic crystal."], "values": {"band_gap_eV": 1.93, "gap_type": "direct", "valence_top_at": "Γ", "conduction_bottom_at": "Γ", "least_direct_gap_eV": 1.93, "band_gap_with_spin_orbit_eV": 1.82, "least_direct_gap_with_spin_orbit_eV": 1.82}, "structure": {"cell": {"a": 11.157}, "sites": [["Cs", "8c", 0.25, 0.25, 0.25], ["Na", "4a", 0, 0, 0], ["Tl", "4b", 0.5, 0.5, 0.5], ["Br", "24e", 0.2546, 0, 0]], "relaxed_in": "r²SCAN+rVV10", "starting_structure": "a calculated one from the Materials Project"}, "ground_state": {"method": "r²SCAN+rVV10", "program": "dft", "energy_above_hull_meV_per_atom": 9, "band_gap_eV": 1.28, "band_gap_with_spin_orbit_eV": 1.2, "magnetic_order": "none"}, "run_times": {"this_property": ["HSE06 single point, 2 runs (10 atoms): 17 s (16 k-points) and 35 s (4×4×4 k-mesh) on 16 vCPUs (Intel Xeon).", "HSE06+SOC single point (10 atoms, 16 k-points): 21 s on 16 vCPUs (AMD EPYC).", "Together these used 19 vCPU-minutes."]}}